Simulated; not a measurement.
{"formula": "VPS4", "space_group": "P-1", "property": "magnetic ground state among collinear orders", "method": {"name": "r²SCAN+rVV10", "program": "dft", "known_error": "On insulators without a U in our tests, it told rightly whether a magnet has a net moment or is an antiferromagnet in 124 of 135, missed measured ordered moments by 0.4 μB on average, and gave an order to 9 of 22 that really have none. Its competing phases and elements may have used any of our builds. Put on one zero, their energies agreed within 0.13 meV per atom in nine of ten, but about one magnetic run in fifty ended in another state."}, "notes": ["The moments are spins alone, and a site's is that within a sphere whose radius is about 0.4 of its atom's shortest bond.", "A label such as S1 counts that element's sites, in the structure's order.", "Without a U, the gap in r²SCAN+rVV10 of a compound with moments on an open d shell can be several times too narrow."], "caution": "Some of these results are doubtful; see the notes after them.", "structure": {"cell": {"a": 6.054, "b": 6.278, "c": 6.536, "alpha": 84.45, "beta": 88.09, "gamma": 79.04}, "sites": [["V", "2i", 0.2018, 0.1914, 0.0539], ["P", "2i", 0.3183, 0.7639, 0.8139], ["S", "2i", 0.0654, 0.033, 0.7535], ["S", "2i", 0.1135, 0.5375, 0.8003], ["S", "2i", 0.4016, 0.2668, 0.3576], ["S", "2i", 0.4175, 0.7923, 0.1079]], "relaxed_in": "r²SCAN+rVV10", "starting_structure": "a calculated one from the Alexandria database"}, "values": {"magnetic_order": "antiferromagnetic", "kind_of_order_is_decided_in_this_method": true, "net_moment_μB_per_formula_unit": 0.0, "site_moments_μB": {"V": [1.8, -1.8], "S1": [0.04, -0.04], "S2": [0.05, -0.05]}, "list_of_orders": [{"order": "the ground state's order (spins opposed in none of the V–V pairs at 3.86 Å, all at 4.02 Å, none at 4.19 Å and all at 6.54 Å)", "energy_meV_per_magnetic_atom": -2.6}, {"order": "spins opposed in none of the V–V pairs at 3.86 Å, all at 4.02 Å, none at 4.19 Å and none at 6.54 Å", "energy_meV_per_magnetic_atom": -2.5}, {"order": "spins opposed in none of the V–V pairs at 3.86 Å, none at 4.02 Å, none at 4.19 Å and all at 6.54 Å", "energy_meV_per_magnetic_atom": -0.3}, {"order": "parallel spins", "energy_meV_per_magnetic_atom": 0}, {"order": "spins opposed in all of the V–V pairs at 3.86 Å, none at 4.02 Å, none at 4.19 Å and all at 6.54 Å", "energy_meV_per_magnetic_atom": 7.0}]}, "ground_state": {"method": "r²SCAN+rVV10", "program": "dft", "energy_above_hull_meV_per_atom": 19}, "notes_on_the_results": {"notes": ["By their coarse meshes of k-points, the list's energies can be several meV off.", "The crystal lies 19 meV per atom above another structure of this formula, one built by analogy in space group C2/m.", "Spins are parallel out to 3.86 Å, and opposed in all of the V–V pairs at 4.02 Å and in none at 4.18 Å. The spins form (101) layers 2.3 Å apart, two up and two down.", "This is the lowest state found from 22 collinear starts. The list's distances and energies, per V, are from rougher runs with fewer k-points, on the structure relaxed from parallel spins. With the two compared states relaxed and with the full k-points, this state lies 2.8 meV per V below parallel spins. The list leaves out further states, from +0.6 up."]}}